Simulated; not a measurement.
{"formula": "C10H7CuN7O", "space_group": "P-1", "property": "effective masses", "method": {"name": "r²SCAN+rVV10 without spin–orbit coupling or phonons, as the bare bands' conductivity masses, averaged over each edge's carriers at 300 K", "program": "The DFT code and BoltzTraP2 26.3.1"}, "notes": ["A carrier's mass is the harmonic mean over directions.", "The distance to the next band is the least at one k-point, among the states within 0.1 eV of the edge.", "The moments are held in their order, which a real crystal may have lost at 300 K. Another order, even of nearly the same energy, can halve or double a heavy mass.", "Values are capped at 50 mₑ. A heavier mass is only rough, and the interpolation's noise can make it far too light.", "Coordinates of k are in the reciprocal axes of the conventional cell.", "The remaining notes are on the crystal's structure and ground state.", "Without a U, the gap in r²SCAN+rVV10 of a compound with moments on an open d shell can be several times too narrow.", "r²SCAN+rVV10 can choose the wrong magnetic order, or give one to a crystal that really has none."], "caution": "Some of these results are doubtful; see the notes after them.", "values": {"electron_mass_mₑ": "over 50", "electron_masses_by_direction_mₑ": {"at 7° from the normal to the bc plane": "over 50", "at 3° from b": "over 50", "normal to the ab plane": "over 50"}, "electron_density_of_states_mass_mₑ": 23, "effective_density_of_conduction_states_at_300_K_per_cm3": 2.7e+21, "conduction_bottom_at": "zone-boundary point k = (0, 0.5, 0)", "distance_to_the_next_conduction_band_of_its_spin_eV": 1.86, "hole_mass_mₑ": "over 50", "hole_masses_by_direction_mₑ": {"at 7° from b": 27, "at 8° from the normal to the ab plane": "over 50", "normal to the bc plane": "over 50"}, "hole_density_of_states_mass_mₑ": 16, "effective_density_of_valence_states_at_300_K_per_cm3": 1.6e+21, "valence_top_at": "zone-boundary point k = (0.5, 0, −0.5)", "distance_to_the_next_valence_band_of_its_spin_eV": 0.12}, "structure": {"cell": {"a": 7.018, "b": 7.302, "c": 11.305, "alpha": 80.91, "beta": 92.61, "gamma": 74.01}, "sites": [["Cu", "2i", 0.2305, 0.3959, 0.2305], ["C", "2i", 0.0579, 0.714, 0.5912], ["C", "2i", 0.0697, 0.2868, 0.9518], ["C", "2i", 0.2511, 0.646, 0.4386], ["C", "2i", 0.2028, 0.9816, 0.7542], ["C", "2i", 0.2072, 0.1534, 0.6833], ["C", "2i", 0.2727, -0.004, 0.0557], ["C", "2i", 0.3705, 0.8235, 0.7686], ["C", "2i", 0.3789, 0.6278, 0.8352], ["C", "2i", 0.3778, 0.1625, 0.6283], ["C", "2i", 0.4576, -0.0013, 0.3494], ["O", "2i", 0.4197, 0.466, 0.1177], ["N", "2i", 0.0167, 0.5925, 0.128], ["N", "2i", 0.0565, 0.3018, 0.3388], ["N", "2i", 0.1562, 0.1698, 0.0482], ["N", "2i", 0.1862, 0.7484, 0.5199], ["N", "2i", 0.3188, 0.5655, 0.3619], ["N", "2i", 0.3795, 0.8384, 0.0762], ["N", "2i", 0.4617, 0.1637, 0.2804], ["H", "2i", 0.0717, 0.9681, 0.7979], ["H", "2i", 0.0794, 0.2798, 0.6733], ["H", "2i", 0.2811, 0.6368, 0.9078], ["H", "2i", 0.3184, 0.9989, 0.3869], ["H", "2i", 0.3316, 0.5436, 0.7734], ["H", "2i", 0.4014, 0.6107, 0.1023], ["H", "2i", 0.3864, 0.2926, 0.5708]], "relaxed_in": "r²SCAN+rVV10", "starting_structure": "a measured one from the Crystallography Open Database"}, "ground_state": {"method": "r²SCAN+rVV10", "program": "dft", "energy_above_hull_meV_per_atom": 313, "magnetic_order": "antiferromagnetic", "kind_of_order_is_decided_in_this_method": false}, "notes_on_the_results": {"notes": ["The conduction band comes within 0.02 eV of its bottom at the zone-boundary point k = (0.5, 0, −0.5) too.", "Electrons, whose edge lies at the zone-boundary point k = (0, 0.5, 0): 300 mₑ at 7° from the normal to the bc plane, 1300 at 3° from b and 9600 normal to the ab plane, with a harmonic mean of 710. Their band comes within 0.02 eV of that edge at the zone-boundary point k = (0.5, 0, −0.5), where the gap counts as direct. Their density-of-states mass, with all bands and valleys, is 22.6 mₑ. At the edge's own wavevector, the next band of its spin lies 1.90 eV higher. Among the states within 0.1 eV of the edge, that vertical distance falls to about 1.86 eV.", "Holes, whose edge lies at the zone-boundary point k = (0.5, 0, −0.5): 26.7 mₑ at 7° from b, 77 at 8° from the normal to the ab plane and 300 normal to the bc plane, with a harmonic mean of 56. Their density-of-states mass, with all bands and valleys, is 16.2 mₑ. At the edge's own wavevector, the next band of its spin lies 0.22 eV lower. Among the states within 0.1 eV of the edge, that vertical distance falls to about 0.12 eV.", "The gap of these bands, 1.75 eV, is well under HSE06's, 3.80, but HSE06 can overstate the gaps of such compounds, so either may be the nearer.", "The remaining notes are on the crystal's structure and ground state.", "Its volume ends 8% smaller than in the measured structure from which it began. The calculation leaves out thermal and zero-point expansion.", "The magnetic order is undecided, since the lowest states are too close to rank with confidence.", "The gap depends on the order: in r²SCAN+rVV10 and on the same k-points, another state, with a net moment of 1.0 μB per formula unit, has a gap that is 0.10 eV narrower."], "on_the_method": {"known_error": "We have no test on magnets or on crystals of molecules or on bands as narrow as its electrons' and holes', whose masses depend strongly on the functional, and whose real carriers often hop as small polarons."}}, "run_times": {"this_property": ["r²SCAN+rVV10 single point with band energies, 5 runs (52 atoms, 80 k-points, spin-polarised): from 65 s (bands at 1 k-point) to 5.1 min (bands at 320 k-points) on 16 vCPUs, summing to 13 min.", "BoltzTraP2, band interpolation and Boltzmann transport (52 atoms, 12 bands, 61 irreducible k-points): 4 s on 4 vCPUs (AMD EPYC).", "Together these used 3.6 vCPU-hours."]}}